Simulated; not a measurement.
{"formula": "Y2CoSi3", "space_group": "Fmmm", "property": "plasma frequency and Fermi velocity", "method": {"name": "r²SCAN", "program": "The DFT code and BoltzTraP2 26.3.1", "known_error": "In our tests on 28 metals, its plasma frequencies missed the measured ones by 13% in the median and were mostly too high, most of all in the magnets Fe and FeSn, at 1.7 and 2.6 times the measured."}, "notes": ["BoltzTraP2 interpolated the bands from 4130 irreducible k-points. The sums over the Fermi surface are at 300 K, without spin–orbit coupling. The plasma frequency is Drude's, unscreened. All electrons are taken to have one mean free path λ, which isn't calculated. Correlations that make electrons heavier are left out.", "These are the figures of the magnetic order that is given, and can change much with that order.", "The remaining notes are on the crystal's structure and ground state.", "r²SCAN puts the magnetic metals Cr, Fe and Co too low in energy beside many of their compounds, so one that has been made can seem unstable, most of all where that element is among its competing phases."], "caution": "The crystal's structure or ground state is in some doubt; see the notes after the results.", "values": {"plasma_frequency_eV": 1.98, "rms_fermi_velocity_1e5_m_per_s": 2.77, "resistivity_times_mean_free_path_1e-16_ohm_m2": 38.1, "lowest_plasma_frequency_eV": 1.71, "highest_plasma_frequency_eV": 2.25, "resistivity_times_mean_free_path_along_best_axis_1e-16_ohm_m2": 33.0, "resistivity_times_mean_free_path_along_worst_axis_1e-16_ohm_m2": 47.4}, "structure": {"cell": {"a": 7.948, "b": 8.107, "c": 13.73}, "sites": [["Y", "8f", 0.25, 0.25, 0.25], ["Y", "8h", 0, 0.2492, 0], ["Co", "8i", 0, 0, 0.1658], ["Si", "8i", 0, 0, 0.3272], ["Si", "16n", 0.241, 0, 0.0864]], "relaxed_in": "r²SCAN", "starting_structure": "a calculated one from the Alexandria database"}, "ground_state": {"method": "r²SCAN", "program": "dft", "energy_above_hull_meV_per_atom": 27, "magnetic_order": "antiferromagnetic", "kind_of_order_is_decided_in_this_method": false}, "notes_on_the_results": {"notes": ["The plasma frequency is 2.25 eV along b, 1.93 along a and 1.71 along c, with a root mean square of 1.98. On their own k-mesh, these sums have 0.36 states per eV and atom at the Fermi level.", "The resistivity times λ is 33.0 × 10⁻¹⁶ Ω m² along b, 36.7 along a and 47.4 along c, with a harmonic mean of 38.1.", "The remaining notes are on the crystal's structure and ground state.", "The magnetic order is undecided, since the lowest states are too close to rank with confidence. Only some starts reach its moments, and DFT often gives such a metal moments that the real one lacks, so this one's may not be real."]}, "run_times": {"this_property": ["r²SCAN single point with band energies, 23 runs (24 atoms, 192 k-points, spin-polarised): from 45 s (bands at 39 k-points) to 2.7 min (bands at 459 k-points) on 16 vCPUs (AMD EPYC), summing to 46 min.", "BoltzTraP2, band interpolation and Boltzmann transport, 5 runs (24 atoms): from 3 s (18 bands, 39 irreducible k-points) to 15 s (20 bands, 1,467 irreducible k-points) on 4 vCPUs, summing to 31 s.", "BoltzTraP2, band interpolation and Boltzmann transport (24 atoms, 20 bands, 4,130 irreducible k-points): 95 s on 32 vCPUs (AMD EPYC).", "Together these used 13 vCPU-hours."]}}